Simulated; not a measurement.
{"formula": "SrCa2LaS4", "space_group": "P2/m", "property": "plasma frequency and Fermi velocity", "method": {"name": "r²SCAN", "program": "The DFT code and BoltzTraP2 26.3.1", "known_error": "In our tests on 28 metals, its plasma frequencies missed the measured ones by 13% in the median and were mostly too high, most of all in the magnets Fe and FeSn, at 1.7 and 2.6 times the measured."}, "notes": ["BoltzTraP2 interpolated the bands from 732 irreducible k-points. The sums over the Fermi surface are at 300 K, without spin–orbit coupling. The plasma frequency is Drude's, unscreened. All electrons are taken to have one mean free path λ, which isn't calculated. Correlations that make electrons heavier are left out."], "structure": {"cell": {"a": 7.129, "b": 4.109, "c": 7.151, "beta": 109.46}, "sites": [["Sr", "1a", 0, 0, 0], ["Ca", "1e", 0.5, 0.5, 0], ["Ca", "1g", 0.5, 0, 0.5], ["La", "1f", 0, 0.5, 0.5], ["S", "2m", 0.2608, 0, 0.7515], ["S", "2n", 0.2613, 0.5, 0.2576]], "relaxed_in": "r²SCAN", "starting_structure": "a calculated one from the Alexandria database"}, "values": {"plasma_frequency_eV": 3.24, "rms_fermi_velocity_1e5_m_per_s": 6.24, "resistivity_times_mean_free_path_1e-16_ohm_m2": 29.4, "lowest_plasma_frequency_eV": 2.99, "highest_plasma_frequency_eV": 3.45, "resistivity_times_mean_free_path_along_best_axis_1e-16_ohm_m2": 26.6, "resistivity_times_mean_free_path_along_worst_axis_1e-16_ohm_m2": 35.3}, "ground_state": {"method": "r²SCAN", "program": "dft", "energy_above_hull_meV_per_atom": 52, "magnetic_order": "none"}, "notes_on_the_results": {"notes": ["The plasma frequency is 3.45 eV along b, 3.27 at 2° from [101] and 2.99 at 3° from [10−1], with a root mean square of 3.24. On their own k-mesh, these sums have 0.26 states per eV and atom at the Fermi level.", "The resistivity times λ is 26.6 × 10⁻¹⁶ Ω m² along b, 27.6 along [101] and 35.3 along [10−1], with a harmonic mean of 29.4."]}, "run_times": {"this_property": ["r²SCAN single point with band energies, 5 runs (8 atoms, 240 k-points): from 7 s (bands at 320 k-points) to 15 s (bands at 732 k-points) on 16 vCPUs (AMD EPYC), summing to 52 s.", "BoltzTraP2, band interpolation and Boltzmann transport, 3 runs (8 atoms, 3 bands): from 3 s (113 irreducible k-points) to 4 s (732 irreducible k-points) on 4 vCPUs (AMD EPYC), summing to 10 s.", "Together these used 15 vCPU-minutes."]}}